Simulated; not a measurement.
{"material": "amorphous In₅₂Ga₃₆Sn₁₂ oxide", "family": "amorphous oxide semiconductors", "design": {"base": "In", "second": "Sn", "second_percent": 12, "third": "Ga", "third_percent": 36, "fourth": null, "fourth_percent": 0}, "nominal_atomic_percent": {"Ga": 14.06, "In": 20.31, "O": 60.94, "Sn": 4.69}, "method": "One cell of this glass, which learned potentials quenched from the melt and DFT then relaxed. One cell's values scatter about the glass's. Springs kept the hot anions from pairing. So fast a quench leaves more disorder than a real glass has, and the composition may really crystallise or unmix. VASP then calculated the cells in r²SCAN+rVV10 at one k-point, without spin. A cell counts as relaxed if no force is over 0.15 eV/Å. A learned potential proposes how the ions follow a strain or a field, and directions in which it slides are pinned. That can leave one cell's modulus a fifth too high. The moduli are Voigt's averages, an upper bound. Neighbours are counted within 1.32 times the cation's usual distance to its three nearest anions, and their means are over the cations. The mean bond length averages each kind of bond's median. The formation energy is from the elements' crystals and molecules, whose runs had their own cutoff and k-meshes, with no correction. The electrons' responses are plain r²SCAN's. ε∞ is from our DFT code, by perturbation theory on a 3×3×3 mesh, with the cells as VASP had relaxed them. The ions' part of κ is VASP's, with Born charges from a finite field at one k-point. The spectrum is VASP's, of independent electrons on a 3×3×3 mesh, with the empty bands raised by HSE06's shift. Tauc's line is fitted where α is 30,000 to 200,000 per cm, and no gap is given where it ends well below the cells' lowest transitions. The index is at 633 nm, from our DFT code's ε∞, with that spectrum's dispersion.", "check_against_measurements": {"summary": "Against measurements on dense films and bulk glasses of oxides and oxynitrides, this method's mean error, and its root-mean-square error in a change, were: density 1% low and 5% (45 cases); Young's modulus 18% low and 21% (29 cases); index 1% high and 3% (34 cases); dielectric constant κ 3% low and 37% (76 cases); Tauc gap 13% low and 23% (31 cases, and 1 with no value). Over amorphous materials of all sorts, they were 1% high and 2% for 50 bond lengths, and 1% high and 13% for 53 coordination numbers. No formation energy or thermal conductivity was compared. Those cases had ε∞ from VASP's finite field at one k-point, so the index and κ with our DFT code's ε∞ haven't been compared with measurements.", "properties": {"density": {"bar": "met", "least_change_taken_as_resolved": "12%"}, "Young's modulus": {"bar": "missed, with an error in a change of 21% (23% among films), against a bar of 11% and 64% for predicting no change", "least_change_taken_as_resolved": "26%"}, "refractive index": {"bar": "missed, with an error in a change of 4.1% among films, against a bar of 3.5% and 19% for predicting no change", "least_change_taken_as_resolved": "7%"}, "dielectric constant κ": {"bar": "missed, with an error in a change of 37% (45% among films), against a bar of 15% and 90% for predicting no change", "least_change_taken_as_resolved": "57%"}, "mean bond length": {"bar": "missed, with an error in a change of 2.7% among films, against a bar of 2% and 22% for predicting no change", "least_change_taken_as_resolved": "4%"}, "mean coordination number": {"bar": "missed, with an error in a change of 13% (15% among films), against a bar of 10% and 69% for predicting no change", "least_change_taken_as_resolved": "17%"}}}, "atoms_in_the_cell": {"Ga": 14, "In": 20, "O": 61, "Sn": 5}, "density_g_per_cm3": 6.368, "youngs_modulus_gpa": 117.64, "mean_coordination": 5.333, "mean_bond_length_angstrom": 2.06, "formation_energy_ev_per_atom": -1.864, "static_dielectric_constant": 13.643, "refractive_index": 2.094, "bulk_modulus_gpa": 109.23, "shear_modulus_gpa": 44.544, "electronic_dielectric_constant": 4.179, "hse06_gap_between_levels_at_gamma_ev": 2.474, "failures": [], "structure_from_the_learned_potential": {"cubic_cell_side_angstrom": 10.822, "positions_angstrom": {"Ga": [[10.249, 2.265, 7.081], [2.963, 0.33, 0.59], [3.262, 8.99, 3.52], [7.777, 5.813, 1.956], [7.317, 8.861, 2.875], [0.921, 4.72, 8.713], [10.154, 7.562, 8.47], [0.427, 1.856, 10.159], [9.132, 7.494, 5.243], [5.319, 2.22, 0.571], [5.616, 9.577, 5.838], [8.001, 1.654, 9.581], [6.08, 4.507, 9.628], [6.371, 6.475, 4.706]], "In": [[10.141, 10.17, 0.174], [0.236, 4.425, 5.184], [1.679, 7.362, 0.158], [4.507, 7.496, 8.782], [7.827, 7.762, 10.539], [5.609, 3.601, 3.956], [0.736, 1.845, 2.605], [2.697, 3.689, 0.446], [10.609, 4.864, 1.385], [4.896, 0.595, 2.976], [0.49, 10.103, 5.01], [3.55, 2.337, 8.443], [2.427, 5.691, 3.357], [8.238, 0.777, 4.595], [8.738, 10.248, 7.658], [2.752, 1.709, 5.518], [8.408, 5.13, 7.45], [6.501, 2.163, 6.938], [1.493, 7.248, 6.136], [8.221, 2.304, 1.693]], "O": [[5.113, 5.264, 5.254], [1.025, 2.722, 6.159], [3.688, 4.874, 1.884], [0.58, 8.802, 1.166], [1.628, 0.686, 4.046], [3.544, 10.061, 2.059], [7.075, 2.743, 10.714], [7.111, 3.749, 8.279], [3.865, 7.272, 3.025], [0.885, 6.494, 2.161], [10.669, 6.493, 4.929], [8.602, 1.629, 7.852], [4.382, 3.082, 6.648], [6.165, 2.353, 2.283], [9.434, 3.777, 6.284], [10.749, 3.137, 8.797], [6.901, 10.626, 3.225], [0.168, 0.263, 9.036], [6.374, 8.303, 4.632], [1.039, 0.54, 0.874], [5.192, 0.402, 0.3], [4.265, 10.117, 4.689], [3.698, 7.021, 10.738], [9.724, 9.058, 4.142], [5.284, 5.629, 8.321], [0.612, 3.062, 0.844], [1.086, 8.213, 9.156], [2.642, 4.314, 8.263], [6.262, 5.486, 3.037], [9.379, 1.394, 0.034], [8.411, 7.143, 3.36], [9.301, 8.92, 9.515], [6.507, 7.743, 1.627], [8.765, 4.25, 2.146], [3.546, 1.949, 1.465], [1.213, 9.232, 6.738], [7.474, 10.71, 9.36], [1.706, 8.424, 4.255], [2.298, 5.307, 5.388], [9.393, 8.388, 6.894], [5.394, 1.332, 8.469], [8.726, 9.176, 1.513], [8.717, 6.416, 9.012], [5.017, 9.274, 7.574], [7.82, 6.273, 5.825], [6.469, 5.614, 0.29], [0.919, 3.964, 3.255], [7.053, 10.736, 6.226], [9.251, 6.576, 0.969], [5.985, 8.448, 9.873], [0.229, 6.048, 7.628], [9.886, 0.544, 6.014], [7.078, 2.524, 5.017], [3.306, 7.002, 7.158], [4.594, 3.51, 10.214], [3.268, 10.04, 9.796], [9.511, 1.434, 3.051], [1.208, 5.309, 10.493], [4.144, 2.184, 4.124], [2.321, 1.951, 9.995], [2.709, 0.709, 7.341]], "Sn": [[3.886, 5.076, 6.844], [1.792, 10.074, 8.414], [4.921, 6.494, 1.45], [10.152, 7.912, 2.443], [5.483, 10.336, 9.332]]}}, "structure_relaxed_by_dft": {"cubic_cell_side_angstrom": 10.808, "positions_angstrom": {"Ga": [[10.236, 2.254, 7.073], [2.952, 0.321, 0.587], [3.246, 8.98, 3.523], [7.775, 5.796, 1.953], [7.314, 8.868, 2.87], [0.912, 4.718, 8.701], [10.143, 7.552, 8.466], [0.417, 1.851, 10.146], [9.106, 7.483, 5.239], [5.312, 2.227, 0.574], [5.611, 9.574, 5.831], [7.984, 1.658, 9.573], [6.084, 4.497, 9.62], [6.357, 6.474, 4.694]], "In": [[10.115, 10.152, 0.18], [0.236, 4.409, 5.168], [1.685, 7.363, 0.165], [4.493, 7.49, 8.765], [7.815, 7.743, 10.529], [5.599, 3.603, 3.957], [0.752, 1.838, 2.594], [2.691, 3.691, 0.437], [10.6, 4.864, 1.378], [4.887, 0.601, 2.962], [0.481, 10.097, 5.0], [3.557, 2.332, 8.432], [2.441, 5.67, 3.356], [8.238, 0.77, 4.592], [8.736, 10.238, 7.663], [2.755, 1.7, 5.509], [8.411, 5.117, 7.446], [6.499, 2.163, 6.927], [1.482, 7.236, 6.121], [8.21, 2.297, 1.705]], "O": [[5.088, 5.27, 5.243], [1.029, 2.71, 6.152], [3.698, 4.868, 1.869], [0.585, 8.797, 1.17], [1.636, 0.674, 4.032], [3.538, 10.035, 2.049], [7.069, 2.768, 10.703], [7.107, 3.742, 8.263], [3.867, 7.263, 3.033], [0.898, 6.481, 2.165], [10.646, 6.481, 4.91], [8.58, 1.627, 7.839], [4.397, 3.078, 6.637], [6.158, 2.368, 2.282], [9.416, 3.767, 6.26], [10.713, 3.14, 8.789], [6.893, 10.638, 3.213], [0.151, 0.264, 8.998], [6.372, 8.309, 4.62], [1.029, 0.527, 0.864], [5.19, 0.403, 0.309], [4.246, 10.117, 4.688], [3.7, 7.024, 10.73], [9.679, 9.068, 4.144], [5.27, 5.62, 8.311], [0.611, 3.063, 0.838], [1.088, 8.203, 9.144], [2.631, 4.295, 8.244], [6.25, 5.478, 3.031], [9.363, 1.39, 0.045], [8.403, 7.122, 3.356], [9.286, 8.909, 9.507], [6.495, 7.752, 1.622], [8.767, 4.234, 2.152], [3.523, 1.949, 1.47], [1.227, 9.223, 6.716], [7.466, 10.688, 9.364], [1.668, 8.41, 4.229], [2.289, 5.289, 5.387], [9.392, 8.384, 6.887], [5.397, 1.326, 8.469], [8.723, 9.163, 1.519], [8.708, 6.393, 9.022], [5.01, 9.264, 7.565], [7.787, 6.277, 5.848], [6.476, 5.615, 0.292], [0.935, 3.949, 3.245], [7.055, 10.722, 6.224], [9.26, 6.568, 0.969], [5.979, 8.426, 9.858], [0.22, 6.038, 7.603], [9.88, 0.544, 6.013], [7.071, 2.514, 4.998], [3.29, 6.996, 7.147], [4.578, 3.508, 10.194], [3.265, 10.017, 9.783], [9.515, 1.428, 3.054], [1.208, 5.316, 10.477], [4.138, 2.182, 4.114], [2.314, 1.94, 9.975], [2.715, 0.704, 7.333]], "Sn": [[3.877, 5.069, 6.836], [1.789, 10.061, 8.397], [4.921, 6.496, 1.451], [10.159, 7.902, 2.461], [5.48, 10.315, 9.331]]}}, "run_times": ["r²SCAN response to a field in our DFT code, 4 runs (97 to 100 atoms): 27 to 31 s each on one H100."]}